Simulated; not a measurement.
{"formula": "SrO", "space_group": "Pm-3m", "property": "lattice thermal conductivity", "of": {"temperature_K": 300}, "method": {"name": "harmonic phonons by finite displacements in r²SCAN", "program": "Our DFT code for the forces and phonopy 4.13 for the interpolation, with our own scripts for the force constants and sums", "known_error": "In our tests of r²SCAN, 11 of 136 crystals with a measured structure had an imaginary mode, and in 7 crystals whose lowest mode was at 20i to 73i cm⁻¹, VASP's lay within 9 cm⁻¹ of it."}, "notes": ["The remaining notes are on the crystal's structure and ground state.", "The gap in r²SCAN is typically 20 to 30% too narrow, by our tests."], "caution": "Some of these results are doubtful; see the notes after them.", "structure": {"cell": {"a": 3.103}, "sites": [["Sr", "1a", 0, 0, 0], ["O", "1b", 0.5, 0.5, 0.5]], "relaxed_in": "r²SCAN", "starting_structure": "a calculated one from the Open Quantum Materials Database"}, "values": {"conductivity_W_per_m_K": null}, "ground_state": {"method": "r²SCAN", "program": "our DFT code", "energy_above_hull_meV_per_atom": 381, "magnetic_order": "none"}, "notes_on_the_results": {"notes": ["No conductivity was calculated, since the Boltzmann equation needs every phonon to be real.", "There are imaginary modes at 9 of the 19 wavevectors that were calculated. The lowest calculated mode is 88i cm⁻¹ at M. It has 100% of its kinetic energy on Sr. Sr moves furthest. So the crystal would distort at 0 K, unless zero-point motion prevents it. Heat can make such a structure stable, which harmonic phonons can't show.", "The remaining notes are on the crystal's structure and ground state.", "The crystal lies 381 meV per atom above another structure of this formula, a measured one (COD 7200689) in space group Fm-3m."]}, "run_times": {"this_property": ["Our DFT code, r²SCAN single point, 12 runs: from 5 s (2 atoms, 1,024 k-points) to 25 s (8 atoms, 256 k-points) on 4 vCPUs (AMD EPYC), summing to 3.4 min.", "Our DFT code, r²SCAN single point, 16 runs (16 atoms, 128 k-points): 10 to 17 s each on 16 vCPUs (AMD EPYC), summing to 3.8 min.", "Our DFT code, r²SCAN DFPT permittivity and Born charges with their ground state (2 atoms, 500 k-points, further k-points of its own for the field's response): 4 s on 4 vCPUs (Intel Xeon 6975P-C).", "phonopy, phonon spectrum and thermal properties from given force constants (2 atoms): 3 s on 4 vCPUs (AMD EPYC).", "phonopy, phonon density of states from given force constants (2 atoms): 8 s on 4 vCPUs (AMD EPYC).", "Together these used 75 vCPU-minutes."]}}